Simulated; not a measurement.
{"formula": "Ag2V3TeS6", "space_group": "Pm", "property": "vacancy", "of": {"defect": "V vacancy", "charge": 0}, "method": {"name": "r²SCAN supercell, relaxed in a fixed cell", "program": "dft", "known_error": "In 25 pure metals the vacancy's energy was 0.3 eV from the measured one on average and up to 1.1 eV off; no alloy or metallic compound was checked, and of magnetic compounds only two oxides, whose O vacancies were 0.3 and 0.9 eV too high."}, "notes": ["An element's sites are numbered in the order in which the structure lists them.", "The values leave out spin–orbit coupling.", "The remaining notes are on the crystal's structure and ground state.", "The crystal's structure is within 0.1 Å of space group Amm2."], "caution": "The crystal's structure or ground state is in some doubt; see the notes after the results.", "structure": {"cell": {"a": 5.583, "b": 8.03, "c": 5.586, "beta": 119.97}, "sites": [["Ag", "1a", 0, 0, 0], ["Ag", "1a", 0.3302, 0, 0.6595], ["V", "1b", 0.0125, 0.5, 0.3503], ["V", "1b", 0.3318, 0.5, 0.0039], ["V", "1b", 0.677, 0.5, 0.6962], ["Te", "1a", 0.6735, 0, 0.351], ["S", "2c", 0.0071, 0.3175, 0.0165], ["S", "2c", 0.3413, 0.317, 0.6826], ["S", "2c", 0.6728, 0.3282, 0.3515]], "relaxed_in": "r²SCAN", "starting_structure": "a measured one from the Crystallography Open Database"}, "values": {"formation_energy_with_its_atom_put_in_its_element_eV": null, "element_as": null, "change_of_net_moment_muB": null}, "ground_state": {"method": "r²SCAN", "program": "dft", "energy_above_hull_meV_per_atom": 0, "magnetic_order": "antiferromagnetic"}, "notes_on_the_results": {"notes": ["Its energy isn't settled. It changes the moments of atoms over 5.1 Å away by up to 0.5 μB, so the supercell has left the crystal's magnetic state. In a supercell of 48 atoms that repeats every 9.8 Å, the calculation gave 4.92 eV for the vacancy on V1, against bcc V (space group Im-3m). The cell's net moment changed by 0.11 μB. A lone vacancy's energy in this crystal may be very different, so nothing here counts as a value. A learned potential (PET-OMat) gave DFT its first guess.", "The remaining notes are on the crystal's structure and ground state.", "The crystal's relaxation began in space group P-62m with 12 atoms in the primitive cell, and didn't keep that symmetry.", "DFT often gives a metal weak moments that the real one lacks, so this one's may not be real.", "Against the structure on which the magnetic orders were first compared, the lowest one's relaxation strains the crystal by up to 1.1% and shifts atoms by up to 0.10 Å.", "The ground state's bands, in r²SCAN, touch or overlap only slightly, and that functional can close a real gap."]}, "run_times": {"this_property": ["The learned potential PET-OMat, relaxations of a supercell with a vacancy (47 atoms, 3 defect positions): 1.9 min on 16 vCPUs (AMD EPYC).", "r²SCAN relaxation in a fixed cell, 6 runs (3×3×3 k-mesh, spin-polarised): from 2.1 min (47 atoms, 6 steps) to 2.7 min (48 atoms, 8 steps) on 16 vCPUs (AMD EPYC), summing to 14 min.", "r²SCAN single point, 8 runs (spin-polarised): from 25 s (24 atoms, 54 k-points) to 6.0 min (47 atoms, 189 k-points) on 16 vCPUs (AMD EPYC), summing to 22 min.", "Together these used 10 vCPU-hours.", "Its runs, timed or not, include those on the perfect crystal, but not any shared ones behind its element's energy."]}}